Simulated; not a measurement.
{"formula": "TlZnAsO4", "space_group": "P2_1", "property": "Bader charges", "method": {"name": "r²SCAN, with Bader's analysis of the density", "program": "our DFT code", "known_error": "In our tests on over 100 crystals, our DFT code's and VASP's mean charges of an element differed by 0.01 e in the median, and by about 0.3 e at most, in perchlorates, where our DFT code's match a calculation with all the electrons."}, "notes": ["A Bader charge is not an oxidation state: in a salt it's usually smaller, and in an alloy it also counts how the atoms share the space.", "Our own script averages the atoms' charges, and gives any maximum of the density on a bond between two like atoms of a non-metal or metalloid to those atoms.", "The values leave out spin–orbit coupling.", "The remaining notes are on the crystal's structure and ground state.", "The gap in r²SCAN is typically 20 to 30% too narrow, by our tests.", "With spin–orbit coupling a gap in r²SCAN is usually too narrow, so it needn't be nearer the real one than the gap without."], "structure": {"cell": {"a": 8.949, "b": 5.645, "c": 8.924, "beta": 91.25}, "sites": [["Tl", "2a", 0.0023, 0, 0.3243], ["Tl", "2a", 0.4972, 0.9659, 0.1874], ["Zn", "2a", 0.172, 0.9521, 0.9268], ["Zn", "2a", 0.3218, 0.4826, 0.4012], ["As", "2a", 0.19, 0.4561, 0.0647], ["As", "2a", 0.313, 0.9817, 0.6009], ["O", "2a", 0.0209, 0.4902, 0.9776], ["O", "2a", 0.1713, 0.3922, 0.2483], ["O", "2a", 0.1799, 0.8779, 0.716], ["O", "2a", 0.2772, 0.2717, 0.5661], ["O", "2a", 0.2853, 0.2378, 0.9782], ["O", "2a", 0.2854, 0.7117, 0.0415], ["O", "2a", 0.3015, 0.8231, 0.44], ["O", "2a", 0.4821, 0.9533, 0.6875]], "relaxed_in": "r²SCAN", "starting_structure": "a calculated one from the Materials Project"}, "values": {"mean_charges_e": {"Tl": 0.83, "Zn": 1.37, "As": 2.81, "O": -1.25}, "mean_basin_volumes_Å3": {"Tl": 30.3, "Zn": 10.9, "As": 7.8, "O": 15.9}}, "ground_state": {"method": "r²SCAN", "program": "our DFT code", "energy_above_hull_meV_per_atom": 0, "magnetic_order": "none"}, "run_times": {"this_property": ["Our DFT code, r²SCAN single point with Bader charges (28 atoms, 90 k-points): 33 s on 16 vCPUs (AMD EPYC)."]}}